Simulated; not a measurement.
{"formula": "Ba2PtAu3Ga4", "space_group": "P-4m2", "property": "Bader charges", "method": {"name": "r²SCAN, with Bader's analysis of the density", "program": "our DFT code", "known_error": "In our tests on over 100 crystals, our DFT code's and VASP's mean charges of an element differed by 0.01 e in the median, and by about 0.3 e at most, in perchlorates, where our DFT code's match a calculation with all the electrons."}, "notes": ["Sites are numbered by element in the order of the structure's list, and are given only where an element's atoms differ by 0.05 e or more.", "A Bader charge is not an oxidation state: in a salt it's usually smaller, and in an alloy it also counts how the atoms share the space.", "Our own script averages the atoms' charges, and gives any maximum of the density on a bond between two like atoms of a non-metal or metalloid to those atoms.", "Electrons between the atoms, as in an electride, count as an atom's unless the density has a maximum there.", "The values leave out spin–orbit coupling."], "structure": {"cell": {"a": 4.621, "c": 10.47}, "sites": [["Ba", "2g", 0, 0.5, 0.2482], ["Pt", "1a", 0, 0, 0], ["Au", "1b", 0.5, 0.5, 0], ["Au", "2g", 0, 0.5, 0.6278], ["Ga", "1c", 0.5, 0.5, 0.5], ["Ga", "1d", 0, 0, 0.5], ["Ga", "2g", 0, 0.5, 0.8866]], "relaxed_in": "r²SCAN", "starting_structure": "a calculated one from the Alexandria database"}, "values": {"mean_charges_e": {"Ba": 1.32, "Pt": -1.01, "Au": -1.03, "Ga": 0.36}, "charges_of_unlike_sites_e": {"Au1": -0.81, "Au2": -1.14, "Ga1": 0.31, "Ga2": 0.3, "Ga3": 0.42}, "mean_basin_volumes_Å3": {"Ba": 25.1, "Pt": 25.4, "Au": 26.9, "Ga": 16.8}}, "ground_state": {"method": "r²SCAN", "program": "our DFT code", "energy_above_hull_meV_per_atom": 23, "magnetic_order": "none"}, "run_times": {"this_property": ["Our DFT code, r²SCAN single point with Bader charges (10 atoms, 384 k-points): 40 s on 4 vCPUs (AMD EPYC)."]}}